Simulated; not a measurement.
{"formula": "TaNbCo", "space_group": "Fmmm", "property": "plasma frequency and Fermi velocity", "method": {"name": "r²SCAN", "program": "The DFT code and BoltzTraP2 26.3.1", "known_error": "In our tests on 28 metals, its plasma frequencies missed the measured ones by 13% in the median and were mostly too high, most of all in the magnets Fe and FeSn, at 1.7 and 2.6 times the measured."}, "notes": ["BoltzTraP2 interpolated the bands from 911 irreducible k-points. The sums over the Fermi surface are at 300 K, without spin–orbit coupling. The plasma frequency is Drude's, unscreened. All electrons are taken to have one mean free path λ, which isn't calculated. Correlations that make electrons heavier are left out."], "values": {"plasma_frequency_eV": 3.53, "rms_fermi_velocity_1e5_m_per_s": 3.07, "resistivity_times_mean_free_path_1e-16_ohm_m2": 13.0, "lowest_plasma_frequency_eV": 3.39, "highest_plasma_frequency_eV": 3.77, "resistivity_times_mean_free_path_along_best_axis_1e-16_ohm_m2": 11.5, "resistivity_times_mean_free_path_along_worst_axis_1e-16_ohm_m2": 15.2}, "structure": {"cell": {"a": 4.986, "b": 8.475, "c": 8.716}, "sites": [["Ta", "8i", 0, 0, 0.161], ["Nb", "8h", 0, 0.3399, 0], ["Co", "8f", 0.25, 0.25, 0.25]], "relaxed_in": "r²SCAN", "starting_structure": "a calculated one, made by putting other elements into a structure from the Materials Project or the Crystallography Open Database and relaxing it with the learned potential PET-OMat"}, "ground_state": {"method": "r²SCAN", "program": "dft", "energy_above_hull_meV_per_atom": 0, "magnetic_order": "none"}, "notes_on_the_results": {"notes": ["The plasma frequency is 3.77 eV along b, 3.44 along a and 3.39 along c, with a root mean square of 3.53. On their own k-mesh, these sums have 0.78 states per eV and atom at the Fermi level.", "The resistivity times λ is 11.5 × 10⁻¹⁶ Ω m² along b, 13.0 along a and 15.2 along c, with a harmonic mean of 13.0."]}, "run_times": {"this_property": ["r²SCAN single point with band energies, 3 runs (6 atoms, 8×8×8 k-mesh): from 18 s (bands at 136 k-points) to 26 s (bands at 320 k-points) on 4 vCPUs (AMD EPYC), summing to 70 s.", "r²SCAN single point with band energies, 2 runs (6 atoms, 8×8×8 k-mesh): 7 s (bands at 365 k-points) and 12 s (bands at 911 k-points) on 16 vCPUs (AMD EPYC).", "BoltzTraP2, band interpolation and Boltzmann transport, 3 runs (6 atoms): from 3 s (5 bands, 136 irreducible k-points) to 8 s (5 bands, 911 irreducible k-points) on 4 vCPUs (AMD EPYC), summing to 14 s.", "Together these used 11 vCPU-minutes."]}}